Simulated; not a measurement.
{"formula": "Mn2Ir", "space_group": "Pnma", "property": "altermagnetism and spin splitting", "method": {"name": "r²SCAN", "program": "The DFT code and BoltzTraP2 26.3.1", "known_error": "Its classing of a given order agreed with a second analysis for all 137 antiferromagnets in our tests, and r²SCAN overstated the largest splitting by 40% in the one metal that we set against photoemission (Yang et al., arXiv:2405.12575)."}, "notes": ["The remaining notes are on the crystal's structure and ground state.", "A non-collinear magnetic order, of which none was calculated, may be lower.", "r²SCAN can give a metal moments that are too large, or that the real one lacks, and can choose the wrong order.", "r²SCAN's large moments on Mn made several metals' volumes over 5% too large in our tests."], "caution": "The crystal's structure or ground state is in some doubt; see the notes after the results.", "values": {"is_altermagnet": true, "largest_spin_moment_within_a_sphere_μB": 3.73, "wave_type": "d", "mean_splitting_in_the_top_1_eV_of_filled_states_eV": 0.052, "mean_splitting_in_the_bottom_1_eV_of_empty_states_eV": 0.057, "largest_splitting_in_those_filled_states_eV": 0.316, "largest_spin_polarisation_of_a_current_percent": 13, "is_clearly_below_other_sorts_of_order": null, "best_other_order_less_best_altermagnet_meV_per_magnetic_atom": 9.1}, "structure": {"cell": {"a": 4.805, "b": 4.312, "c": 8.176}, "sites": [["Mn", "4c", 0.1789, 0.25, 0.017], ["Mn", "4c", 0.135, 0.25, 0.6717], ["Ir", "4c", 0.1959, 0.25, 0.34]], "relaxed_in": "r²SCAN", "starting_structure": "a calculated one from the Alexandria database"}, "ground_state": {"method": "r²SCAN", "program": "dft", "energy_above_hull_meV_per_atom": 58, "magnetic_order": "antiferromagnetic"}, "notes_on_the_results": {"notes": ["In the calculated order, spins are opposed in all of the Mn1–Mn2 pairs at 2.65 Å and in all at 2.68 Å. An element's sites are numbered as they come in the structure. The real crystal's pattern can be another.", "It is an altermagnet, of d-wave type. No translation or inversion takes one spin's atoms to the other's, but a twofold screw rotation does. So the two spins' bands are split, with a sign that changes across two surfaces through Γ. Of the orders that were searched, the best that isn't an altermagnet lies 9.1 meV per Mn higher. An order that alternates from cell to cell is no altermagnet. For each of the 7 distinct ways to double the cell, the one that is most like this order was also run, with no atom moved from this order's own relaxed structure. The lowest of those, which alternates across the (001) planes, lies 27 meV per Mn higher. The energy that is given for the best other order counts the lowest of the doubled cells too.", "The splittings leave out spin–orbit coupling, and are between each band and the same band of the other spin at its k-point. A mean splitting is over a mesh of 1,009 k-points that is skewed to keep off the planes where symmetry allows no splitting. The largest splitting found in the top 1 eV of the filled states is 0.32 eV, between −0.01 and +0.31 eV from the Fermi level, at a point near k = (0.11, 0.18, 0.17). Bands are paired in order of energy, which understates a splitting where they cross. By BoltzTraP2, at 300 K and with one relaxation time for both spins, a current is polarised by up to 13%, one way along [2 0 1] and the other way along [2 0 −1]. Here k is in the reciprocal axes of the conventional cell.", "The remaining notes are on the crystal's structure and ground state.", "The crystal lies 58 meV per atom above another structure of this formula, one from our own calculations in space group Cmmm."]}, "run_times": {"this_property": ["r²SCAN single point with band energies (12 atoms, 480 k-points, bands at 504 k-points, spin-polarised): 71 s on 16 vCPUs (Intel Xeon).", "BoltzTraP2, band interpolation and Boltzmann transport for one spin (12 atoms, 8 bands, 330 irreducible k-points): 5 s on 16 vCPUs (Intel Xeon).", "r²SCAN single point, 8 runs (spin-polarised): from 22 s to 86 s (both of those: 24 atoms, 128 k-points) on 16 vCPUs (Intel Xeon), summing to 6.3 min.", "Together these used 2.0 vCPU-hours."]}}